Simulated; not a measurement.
{"formula": "CaRhPtGa2", "space_group": "P4/nmm", "property": "plasma frequency and Fermi velocity", "method": {"name": "r²SCAN", "program": "The DFT code and BoltzTraP2 26.3.1", "known_error": "In our tests on 28 metals, its plasma frequencies missed the measured ones by 13% in the median and were mostly too high, most of all in the magnets Fe and FeSn, at 1.7 and 2.6 times the measured."}, "notes": ["BoltzTraP2 interpolated the bands from 288 irreducible k-points. The sums over the Fermi surface are at 300 K, without spin–orbit coupling. The plasma frequency is Drude's, unscreened. All electrons are taken to have one mean free path λ, which isn't calculated. Correlations that make electrons heavier are left out."], "values": {"plasma_frequency_eV": 4.59, "rms_fermi_velocity_1e5_m_per_s": 6.3, "resistivity_times_mean_free_path_1e-16_ohm_m2": 15.3, "lowest_plasma_frequency_eV": 3.53, "highest_plasma_frequency_eV": 5.03, "resistivity_times_mean_free_path_along_best_axis_1e-16_ohm_m2": 12.7, "resistivity_times_mean_free_path_along_worst_axis_1e-16_ohm_m2": 25.2}, "structure": {"origin_choice": 2, "cell": {"a": 4.29, "c": 10.025}, "sites": [["Ca", "2c", 0.25, 0.25, 0.2353], ["Rh", "2a", 0.75, 0.25, 0], ["Pt", "2c", 0.25, 0.25, 0.6324], ["Ga", "2b", 0.75, 0.25, 0.5], ["Ga", "2c", 0.25, 0.25, 0.8809]], "relaxed_in": "r²SCAN", "starting_structure": "a calculated one from the Open Quantum Materials Database"}, "ground_state": {"method": "r²SCAN", "program": "dft", "energy_above_hull_meV_per_atom": 0, "magnetic_order": "none"}, "notes_on_the_results": {"notes": ["The plasma frequency is 5.03 eV in the ab plane and 3.53 along c, with a root mean square of 4.59. On their own k-mesh, these sums have 0.37 states per eV and atom at the Fermi level.", "The resistivity times λ is 12.7 × 10⁻¹⁶ Ω m² in the ab plane and 25.2 along c, with a harmonic mean of 15.3."]}, "run_times": {"this_property": ["r²SCAN single point with band energies (10 atoms, 256 k-points, bands at 50 k-points): 24 s on 4 vCPUs (AMD EPYC).", "r²SCAN single point with band energies, 4 runs (10 atoms, 256 k-points): from 11 s (bands at 126 k-points) to 15 s (bands at 320 k-points) on 16 vCPUs (AMD EPYC), summing to 52 s.", "BoltzTraP2, band interpolation and Boltzmann transport, 3 runs (10 atoms, 7 bands): from 5 s (50 irreducible k-points) to 6 s (288 irreducible k-points) on 4 vCPUs (AMD EPYC), summing to 17 s.", "Together these used 17 vCPU-minutes."]}}